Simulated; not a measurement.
{"formula": "C8HN4O2Rb", "space_group": "P2_1/c", "property": "orbital make-up of the electronic states", "method": {"name": "r²SCAN+rVV10, with Löwdin's projections of the states", "program": "our DFT code", "known_error": "In our tests on 61 crystals, our DFT code and VASP agreed within 0.05 eV on a centre and 1 point on a share nine times in ten, but another choice of orbitals often changes a share by 10 to 60% of itself, and typically moves a centre by 0.1 eV, or by 0.3 for an early metal's d and 0.7 for a metal's p."}, "notes": ["Our DFT code projects the states on free atoms' orbitals, made orthogonal by Löwdin's method, and our own script averages over energy, so counts and shares are approximate.", "A shell's centre is the mean energy of the middle 80% of its filled states, over all its element's atoms, and its marks are the means around their 10% and 90% points. Its count includes its share of the bonds, so a formally empty shell has one too.", "Energies are from the valence-band top, and states are counted down to −12 eV, or −17 for Rb 4p. A shell may have gaps between its marks, so its centre is a mean and needn't be a level. Weight in a distant band can pull a mark far out, and the centre too.", "The shares of the highest filled and the lowest empty state are means over any states that are degenerate with them. Those within 0.3 eV can differ, since a flatter band nearby can outweigh that state.", "The rest of the states lies in shells that aren't named, such as most elements' outer s, or in no orbital, as between the atoms. Most metals' empty p shells aren't projected on, so their neighbours' counts and shares take in part of that weight.", "These states are calculated without spin–orbit coupling, which would split Rb 4p.", "The remaining notes are on the crystal's structure and ground state.", "The gap in r²SCAN+rVV10 is typically 20 to 30% too narrow, by our tests."], "caution": "Some of these results are doubtful; see the notes after them.", "values": {"filled_shells": {"Rb 4p": {"electrons_per_atom": 6.0, "centre_eV": -9.13, "lower_mark_eV": -9.3, "upper_mark_eV": -8.5}, "C 2p": {"electrons_per_atom": 2.3, "centre_eV": -5.74, "lower_mark_eV": -10.4, "upper_mark_eV": -2.0}, "O 2p": {"electrons_per_atom": 4.6, "centre_eV": -4.06, "lower_mark_eV": -7.4, "upper_mark_eV": -1.5}, "N 2p": {"electrons_per_atom": 3.6, "centre_eV": -4.02, "lower_mark_eV": -8.7, "upper_mark_eV": -1.8}, "H 1s": {"electrons_per_atom": 0.5, "centre_eV": -8.74, "lower_mark_eV": -11.5, "upper_mark_eV": -6.1}}, "shares_within_0.3_eV_of_the_valence_band_top_percent": {"C 2p": 55, "N 2p": 37, "O 2p": 7, "the rest": 1}, "shares_within_0.3_eV_of_the_conduction_band_bottom_percent": {"C 2p": 59, "O 2p": 22, "N 2p": 17, "the rest": 2}, "shares_of_the_highest_filled_state_percent": {"C 2p": 55, "N 2p": 34, "O 2p": 10, "the rest": 1}, "shares_of_the_lowest_empty_state_percent": {"C 2p": 59, "O 2p": 23, "N 2p": 16, "the rest": 2}}, "structure": {"cell": {"a": 4.106, "b": 9.547, "c": 21.549, "beta": 96.1}, "sites": [["Rb", "4e", 0.1523, 0.11, 0.402], ["C", "4e", 0.1652, 0.1176, 0.2204], ["C", "4e", 0.275, 0.5157, 0.4375], ["C", "4e", 0.317, 0.2076, 0.6564], ["C", "4e", 0.3338, 0.7381, 0.9576], ["C", "4e", 0.3381, 0.0523, 0.1724], ["C", "4e", 0.3739, 0.5925, 0.6694], ["C", "4e", 0.396, 0.6464, 0.4198], ["C", "4e", 0.4336, 0.1551, 0.1324], ["O", "4e", 0.0452, 0.0616, 0.2635], ["O", "4e", 0.3615, 0.092, 0.6352], ["N", "4e", 0.1539, 0.2384, 0.7069], ["N", "4e", 0.1742, 0.093, 0.9498], ["N", "4e", 0.2727, 0.6485, 0.9909], ["N", "4e", 0.3965, 0.7137, 0.6679], ["H", "4e", 0.0626, 0.1625, 0.7333]], "relaxed_in": "r²SCAN+rVV10", "starting_structure": "a measured one from the Crystallography Open Database"}, "ground_state": {"method": "r²SCAN+rVV10", "program": "our DFT code", "energy_above_hull_meV_per_atom": 286, "magnetic_order": "none"}, "notes_on_the_results": {"notes": ["What a shell has below the lowest energy that is counted, as in the 2s bands of N, O and F, is left out, so its count can be short. That limit may run through a band here, so the marks and centres of C 2p and H 1s may depend on it.", "The highest energy at which Rb 4p holds most of the states is −8.93 eV, and the next band begins 0.80 eV above that."]}, "run_times": {"this_property": ["Our DFT code, r²SCAN+rVV10 single point with density of states (64 atoms, 54 k-points, 252-point k-mesh for the density of states): 3.2 min on 16 vCPUs (AMD EPYC)."]}}